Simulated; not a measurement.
{"formula": "Sc5Pt", "space_group": "C2/m", "property": "orbital make-up of the electronic states", "method": {"name": "r²SCAN, with Löwdin's projections of the states", "program": "our DFT code", "known_error": "In our tests on 61 crystals, our DFT code and VASP agreed within 0.05 eV on a centre and 1 point on a share nine times in ten, but another choice of orbitals often changes a share by 10 to 60% of itself, and typically moves a centre by 0.1 eV, or by 0.3 for an early metal's d and 0.7 for a metal's p."}, "notes": ["Our DFT code projects the states on free atoms' orbitals, made orthogonal by Löwdin's method, and our own script averages over energy, so counts and shares are approximate.", "A shell's centre is the mean energy of the middle 80% of its filled states, over all its element's atoms, and its marks are the means around their 10% and 90% points. Its count includes its share of the bonds, so a formally empty shell has one too.", "Energies are from the Fermi level, and states are counted down to −12 eV, or −17 for Sc 3d. A shell may have gaps between its marks, so its centre is a mean and needn't be a level. Weight in a distant band can pull a mark far out, and the centre too.", "Densities of states are of both spins, and are converged to about 5%, except beside narrow peaks and in dips. Those at the Fermi level are averaged over about 0.1 eV, so beside a steep edge they take in its tail.", "The rest of the states lies in shells that aren't named, such as most elements' outer s, or in no orbital, as between the atoms. Most metals' empty p shells aren't projected on, so their neighbours' counts and shares take in part of that weight.", "The d shell of Sc is wide enough to take in part of the neighbours' states, so its weight in the filled states and at the Fermi level can be too high.", "These states are calculated without spin–orbit coupling, which would split Pt 5d.", "The remaining notes are on the crystal's structure and ground state.", "r²SCAN can give a metal moments that are too large, or that the real one lacks, and can choose the wrong order."], "structure": {"cell": {"a": 11.155, "b": 3.417, "c": 7.64, "beta": 112.08}, "sites": [["Sc", "2a", 0, 0, 0], ["Sc", "4i", 0.3317, 0, 0.2044], ["Sc", "4i", 0.3606, 0, 0.6321], ["Pt", "2c", 0, 0, 0.5]], "relaxed_in": "r²SCAN", "starting_structure": "a calculated one from the Alexandria database"}, "values": {"filled_shells": {"Sc 3d": {"electrons_per_atom": 1.9, "centre_eV": -1.2, "lower_mark_eV": -3.8, "upper_mark_eV": -0.2}, "Pt 5d": {"electrons_per_atom": 9.0, "centre_eV": -4.03, "lower_mark_eV": -4.5, "upper_mark_eV": -3.0}}, "states_at_the_fermi_level_per_eV_per_atom": 0.8, "mean_states_per_eV_per_atom_in_ranges_from_the_fermi_level": {"−1.5 to 0 eV": 0.93, "−0.3 to 0 eV": 0.87, "0 to 0.3 eV": 0.94, "0 to 1.5 eV": 1.41}, "shares_at_the_fermi_level_percent": {"Sc 3d": 77, "Pt 5d": 3, "the rest": 20}, "states_at_the_fermi_level_per_eV_per_atom_of_its_element": {"Sc 3d": 0.75, "Pt 5d": 0.15}}, "ground_state": {"method": "r²SCAN", "program": "our DFT code", "energy_above_hull_meV_per_atom": 85, "magnetic_order": "ferromagnetic"}, "notes_on_the_results": {"notes": ["Within 1.5 eV of the Fermi level the density of states, per eV and atom and averaged over about 0.1 eV, is highest (1.74) at +1.15 eV. Within 1.5 eV of the Fermi level it is lowest (0.60) at the lower end of that range."]}, "run_times": {"this_property": ["Our DFT code, r²SCAN single point with density of states (6 atoms, 605 k-points, 4,000-point k-mesh for the density of states, spin-polarised): 81 s on 16 vCPUs (AMD EPYC)."]}}